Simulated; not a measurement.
{"formula": "Cd2GeSiAs4", "space_group": "I-4", "property": "second-order optical susceptibility", "method": {"name": "r²SCAN perturbation theory to third order, for the electrons at low frequency with the ions held, on the structure from r²SCAN+rVV10", "program": "The DFT code, with our own scripts for the figures over directions", "known_error": "The error of these figures isn't known, since our tests against measurement counted no such run."}, "notes": ["The response has local fields but no excitons, and keeps r²SCAN's own gap, which is about 0.7 eV on its k-mesh, though a mesh can miss the band edges."], "caution": "Some of these results are doubtful; see the notes after them.", "values": {"powder_d_pm_per_V": null, "largest_d_with_pump_and_harmonic_polarised_alike_pm_per_V": null}, "structure": {"cell": {"a": 5.927, "c": 11.061}, "sites": [["Cd", "2a", 0, 0, 0], ["Cd", "2c", 0, 0.5, 0.25], ["Ge", "2b", 0, 0, 0.5], ["Si", "2d", 0, 0.5, 0.75], ["As", "8g", 0.2158, 0.2557, 0.6278]], "relaxed_in": "r²SCAN+rVV10", "starting_structure": "a calculated one from the Open Quantum Materials Database"}, "ground_state": {"method": "r²SCAN+rVV10", "program": "dft", "energy_above_hull_meV_per_atom": 0, "magnetic_order": "none"}, "notes_on_the_results": {"notes": ["This run failed a check, so its figures are only in these notes, as calculated, and aren't given as values. In r²SCAN+rVV10 the least direct gap is only 0.65 eV, which is too small for us to rely on a response of third order.", "d = χ⁽²⁾/2 in pm/V, with x, y and z along a, b and c: d₁₄ = +200, d₃₁ = −17.3, and symmetry gives the rest.", "Kurtz and Perry's root mean square over orientations, as for a powder, is 170 pm/V. With the pump and its harmonic polarised alike, d reaches 232 pm/V, at θ = 55° from z and φ = −43° from x.", "The electrons' refractive index at low frequency is 3.539 for light polarised across c and 3.582 along it. Miller's ratio, the powder's d over the cube of the mean susceptibility of 11.6, is 0.108 pm/V. The run bounds its own numerical error at 0.40 pm/V in an entry of d.", "The remaining notes are on the crystal's structure and ground state.", "At its size, the gap in r²SCAN+rVV10 is typically 20 to 40% too narrow, by our tests, and can be under half the real one."]}, "run_times": {"this_property": ["r²SCAN DFPT Raman tensors and χ⁽²⁾ with their ground state (8 atoms, 4×4×4 k-mesh, 9×9×9 k-mesh for the density and further k-points of its own for the field's response): 17 min on 16 vCPUs (AMD EPYC)."]}}